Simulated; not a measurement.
{"material": "amorphous Si₄O₅N₂", "defect": "Sb in place of Si", "method": "These results are calculated by density functional theory, in the hybrid HSE06 unless a key names another functional. The film is modelled by 6 periodic cells, with no surface, which were chosen from 32 for a low energy, a wide gap and few dangling bonds. First learned NEP potentials quenched them from the melt at about 4 K/ps and a chosen density, with springs against gas molecules, and the learned PET-MAD-S 1.6 annealed those. r²SCAN then aged each by keeping whichever of over 100 local disturbances lowered it, and r²SCAN+rVV10 relaxed it to zero stress. Plain r²SCAN then relaxed its atoms once more. Each site is a random Si atom of a cell. The film only relaxes about the defect, and isn't melted or annealed with it, so an impurity that was there during growth may be bonded otherwise. Our plane-wave PAW DFT code relaxed each charge at fixed volume and spin, first in r²SCAN (500 eV) from distorted starts and from the neighbouring charges' structures, and then in HSE06 (450 eV) from the best of those, at the k-point (¼, ¼, ¼), with Γ too for the band edges. Spin–orbit coupling and zero-point motion are left out. Charged cells have Kumagai and Oba's correction, and vertical levels that of Gake et al., both in our own code, with the film's dielectric constants from perturbation theory in r²SCAN, at Γ in one to three of its cells.", "known_error": "In our tests, mostly on vacancies, H and main-group guests in oxides and nitrides, a site's thermodynamic level in HSE06 moved by 0.05 eV in VASP at the same structures (root mean square), by 0.2 in a cell four times as large, and by 0.2 with 60% more starts, which moved a mean of six sites by 0.1. Most hardly moved, and a few by 1 eV or more. Those starts moved HSE06's vertical levels by 0.4 eV, and formation energies in both HSE06 and r²SCAN by 0.2, apart from two sites in Si₃N₄. Where we compared them, HSE06's gaps of such cells lay from about 1.5 eV under measured ones (SiO₂ and AlN) to about 1 over (Nb₂O₅), so whether a level near an edge is in a real film's gap isn't settled.", "check_against_measurements": "We found no measured level of an identified defect in an amorphous nitride. In HSE06, eleven vertical levels in amorphous oxides were 0.9 eV from measured absorption, photoemission and detrapping energies (root mean square), which misses our bar of 0.6, though an absorption also has the attraction that these leave out. The error in a change was 1.2 eV, against 2.1 for predicting none. HSE06's thermodynamic levels in two silicate glasses failed against redox potentials in melts: under 80% of pairs were in order, and changes were worse than predicting none. A melt compensates each charge and these cells don't, and the errors follow the defect's charge, by about 1 eV for each unit.", "warnings": ["Some of these results are doubtful; see the notes after them."], "definitions": "A level is the Fermi level at which two relaxed charges are equal in energy, whatever barrier lies between them. A vertical level keeps the atoms of its first charge, and has no attraction between electron and hole. Each method's edges are its own highest filled and lowest empty levels of the same cell with nothing added. They can be tail states, and they and the film's own traps can lie on the miscoordinated atoms that a fast quench leaves. U is the level at which a charge gains an electron less that at which it loses one. It is given only at sites where every carrier is on or beside the defect, and the spin on the Sb changes in both steps with no bond between anions made or broken, so its mean needn't be the difference of the mean levels. A carrier counts as spread if under about half of it lies in a sphere of 15 atoms' volume. So small a cell can't hold a shallow, hydrogen-like state. A state with no unpaired electron is spin-restricted. Each method has its own state of each charge, which is the lowest that it found, except that one with a spread carrier has to be 0.7 eV lower to count, and one with a carrier trapped elsewhere 0.5 eV. Charges that weren't tried can be lower, as the film itself can trap further carriers. A bond is any contact within 0.45 Å of the covalent radii's sum that no third atom bridges at over 80°. Formation energies have the Fermi level at the method's own valence edge, and exchange atoms with rhombohedral Sb and Si. They leave out what the glass itself gained, where undoing the defect shows a gain. If the Sb held all the change, its formal valence would be the charge plus 4.", "charges_tried": ["+1", "0", "−1"], "sites": 6, "levels": [{"charges": "+1/0", "above_valence_edge_in_hse06_ev": {"mean": 1.52, "standard_deviation": 0.77, "sites": 6}, "below_conduction_edge_in_hse06_ev": {"mean": 3.94, "standard_deviation": 0.62, "sites": 6}, "above_valence_edge_by_site_in_hse06_ev": [1.45, 1.3, 1.37, 2.27, 0.29, 2.42], "above_valence_edge_where_all_carriers_are_on_or_beside_the_defect_in_hse06_ev": {"mean": 1.84, "standard_deviation": 0.59, "sites": 4}, "above_valence_edge_in_r2scan_ev": {"mean": 0.69, "standard_deviation": 0.77, "sites": 6}, "notes_on_hse06": ["At 2 of the 6 sites a carrier lies mainly on the film's atoms beyond the defect's first neighbours at charge 0, in a trap that the film has anyway or that the defect made."]}, {"charges": "0/−1", "above_valence_edge_in_hse06_ev": {"mean": 1.93, "standard_deviation": 0.42, "sites": 6}, "below_conduction_edge_in_hse06_ev": {"mean": 3.52, "standard_deviation": 0.56, "sites": 6}, "above_valence_edge_by_site_in_hse06_ev": [1.56, 2.16, 2.01, 2.63, 1.5, 1.76], "above_valence_edge_where_all_carriers_are_on_or_beside_the_defect_in_hse06_ev": {"mean": 2.14, "standard_deviation": 0.37, "sites": 4}, "above_valence_edge_in_r2scan_ev": {"mean": 1.28, "standard_deviation": 0.4, "sites": 6}, "notes_on_hse06": ["At 2 of the 6 sites a carrier lies mainly on the film's atoms beyond the defect's first neighbours at charge 0, in a trap that the film has anyway or that the defect made."]}, {"charges": "+1/−1", "above_valence_edge_in_hse06_ev": {"mean": 1.73, "standard_deviation": 0.53, "sites": 6}, "below_conduction_edge_in_hse06_ev": {"mean": 3.73, "standard_deviation": 0.49, "sites": 6}, "above_valence_edge_by_site_in_hse06_ev": [1.5, 1.73, 1.69, 2.45, 0.9, 2.09], "above_valence_edge_in_r2scan_ev": {"mean": 0.99, "standard_deviation": 0.51, "sites": 6}}], "vertical_levels": [{"from_charge": "+1", "to_charge": "0", "above_valence_edge_in_hse06_ev": {"mean": 3.75, "standard_deviation": 0.52, "sites": 6}, "below_conduction_edge_in_hse06_ev": {"mean": 1.71, "standard_deviation": 0.31, "sites": 6}, "above_valence_edge_by_site_in_hse06_ev": [4.05, 3.3, 3.39, 4.46, 3.21, 4.09]}, {"from_charge": "0", "to_charge": "+1", "above_valence_edge_in_hse06_ev": {"mean": 0.1, "standard_deviation": 0.48, "sites": 4}, "below_conduction_edge_in_hse06_ev": {"mean": 5.33, "standard_deviation": 0.24, "sites": 4}, "above_valence_edge_by_site_in_hse06_ev": [null, -0.31, -0.33, 0.48, null, 0.55], "notes_on_hse06": ["At 2 of the 6 sites there is no value, as a carrier lay away from the defect, the orbital nearest the gap wasn't the defect's, the changed state wasn't found on it, or a calculation failed. The mean leaves such sites out.", "At 2 of the 6 sites it lies within the valence band."]}, {"from_charge": "0", "to_charge": "−1", "above_valence_edge_in_hse06_ev": {"mean": 3.78, "standard_deviation": 0.38, "sites": 4}, "below_conduction_edge_in_hse06_ev": {"mean": 1.65, "standard_deviation": 0.1, "sites": 4}, "above_valence_edge_by_site_in_hse06_ev": [null, 3.55, 3.36, 4.04, null, 4.14], "notes_on_hse06": ["At 2 of the 6 sites there is no value, as a carrier lay away from the defect, the orbital nearest the gap wasn't the defect's, the changed state wasn't found on it, or a calculation failed. The mean leaves such sites out."]}, {"from_charge": "−1", "to_charge": "0", "above_valence_edge_in_hse06_ev": {"mean": 0.96, "standard_deviation": 0.25, "sites": 3}, "below_conduction_edge_in_hse06_ev": {"mean": 4.37, "standard_deviation": 0.12, "sites": 3}, "above_valence_edge_by_site_in_hse06_ev": [null, 0.83, 0.8, 1.26, null, null], "notes_on_hse06": ["At 3 of the 6 sites there is no value, as a carrier lay away from the defect, the orbital nearest the gap wasn't the defect's, the changed state wasn't found on it, or a calculation failed. The mean leaves such sites out."]}], "u_by_charge_in_hse06_ev": {"0": {"mean": 0.3, "standard_deviation": 0.67, "sites": 4}}, "states_in_hse06": [{"charge": "+1", "sites_where_it_is_the_lowest_of_the_charges_tried_somewhere_in_the_gap": 6, "sites_by_unpaired_electrons": {"0": 6}, "sites_with_a_new_bond_between_anions": {"N–O": 1}, "bonds_of_the_added_Sb": {"O": {"mean_number": 2.5, "mean_length_angstrom": 1.94}, "N": {"mean_number": 1.5, "mean_length_angstrom": 1.94}}, "formation_energy_in_r2scan_ev": {"mean": 5.36, "standard_deviation": 0.76, "sites": 6}}, {"charge": "0", "sites_by_where_its_carriers_lie": {"on or beside the defect": 4, "some trapped elsewhere in the film": 2}, "sites_where_it_is_the_lowest_of_the_charges_tried_somewhere_in_the_gap": 5, "sites_by_unpaired_electrons": {"1": 6}, "sites_by_element_with_most_spin": {"Sb": 4, "N": 2}, "the_guests_spin_and_bonds_are_of": "the 4 of these sites with no carrier elsewhere", "spin_on_the_added_Sb_where_the_state_has_unpaired_electrons": {"mean": 0.39, "standard_deviation": 0.03, "sites": 4}, "bonds_of_the_added_Sb": {"O": {"mean_number": 2.2, "mean_length_angstrom": 1.96}, "N": {"mean_number": 1.8, "mean_length_angstrom": 2.03}}, "formation_energy_in_r2scan_ev": {"mean": 6.05, "standard_deviation": 0.67, "sites": 6}}, {"charge": "−1", "sites_by_where_its_carriers_lie": {"on or beside the defect": 6}, "sites_where_it_is_the_lowest_of_the_charges_tried_somewhere_in_the_gap": 6, "sites_by_unpaired_electrons": {"0": 6}, "bonds_of_the_added_Sb": {"O": {"mean_number": 2.0, "mean_length_angstrom": 2.01}, "N": {"mean_number": 1.5, "mean_length_angstrom": 2.08}}, "formation_energy_in_r2scan_ev": {"mean": 7.33, "standard_deviation": 0.99, "sites": 6}}], "film": {"cells": 6, "atoms_in_a_cell": {"N": 20, "O": 50, "Si": 40}, "atoms_of_all_its_cells_by_number_of_bonds_in_r2scan": {"N": {"2": 3, "3": 117}, "O": {"2": 298, "3": 2}, "Si": {"3": 1, "4": 239}}, "density_in_r2scan_rvv10_g_per_cm3": 2.5, "static_dielectric_constant_in_r2scan": 4.69, "electronic_dielectric_constant_in_r2scan": 2.55, "gap_in_hse06_ev": 5.45, "gap_in_r2scan_ev": 4.48, "cells_found_to_trap_one_hole_stably_with_nothing_added_in_hse06": "6 of 6", "level_of_that_hole_above_valence_edge_in_hse06_ev": {"mean": 0.21, "standard_deviation": 0.18, "sites": 6}, "cells_found_to_trap_one_electron_stably_with_nothing_added_in_hse06": "6 of 6", "level_of_that_electron_above_valence_edge_in_hse06_ev": {"mean": 4.62, "standard_deviation": 0.86, "sites": 6}}, "notes_on_the_results": {"warnings": ["HSE06 often shares a hole between two O in silica, as at five of our six sites of Al there, where spin resonance finds it on one."]}, "run_times": ["a batch of r²SCAN relaxations in our DFT code, 100 runs (110 atoms): 12 to 692 s each on 16 vCPUs (AMD EPYC, Intel Xeon).", "a batch of r²SCAN single points in our DFT code, 6 runs (110 atoms): 8 to 16 s each on 16 vCPUs (AMD EPYC).", "a batch of HSE06 relaxations in our DFT code, 30 runs (110 atoms): 52 to 572 s each on 16 vCPUs (AMD EPYC, Intel Xeon).", "a batch of HSE06 single points in our DFT code, 12 runs (110 atoms): 26 to 482 s each on 16 vCPUs (AMD EPYC)."]}